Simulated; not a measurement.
{"formula": "BaSrNb4O12", "space_group": "P4/mmm", "property": "electronic permittivity and Born charges", "method": {"name": "HSE06 perturbation theory, with the ions held, on the structure from r²SCAN", "program": "dft", "known_error": "In our tests of HSE06 on 19 crystals without moments, the electronic permittivity was typically 2% from the measured one, and at worst 35% too low."}, "notes": ["The indices and the reflectance, at normal incidence, hold well below the gap and above the vibrations, and the polarisability is by Clausius and Mossotti's relation.", "Tensors have x along a and y in the plane of a and b, and a Born tensor is that of the atom at its site's listed position, with a row for each direction of the field. An element's sites are numbered in the structure's order.", "The remaining notes are on the crystal's structure and ground state.", "The gap in r²SCAN is typically 20 to 30% too narrow, by our tests."], "caution": "Some of these results are doubtful; see the notes after them.", "structure": {"cell": {"a": 5.622, "c": 7.949}, "sites": [["Ba", "1a", 0, 0, 0], ["Sr", "1d", 0.5, 0.5, 0.5], ["Nb", "4i", 0, 0.5, 0.252], ["O", "2e", 0, 0.5, 0.5], ["O", "2f", 0, 0.5, 0], ["O", "8r", 0.2518, 0.2518, 0.2546]], "relaxed_in": "r²SCAN", "starting_structure": "a calculated one from the Materials Project"}, "values": {"electronic_permittivity": 5.24, "refractive_index": 2.29, "principal_refractive_indices": [2.288, 2.288, 2.288], "birefringence": 0.0, "reflectance_below_the_gap": 0.153, "electronic_polarisability_Å3_per_formula_unit": 35.1, "electronic_permittivity_tensor": [[5.24, 0, 0], [0, 5.24, 0], [0, 0, 5.24]], "born_charges_e": [{"site": "Ba", "mean": 2.66, "tensor": [[2.67, 0, 0], [0, 2.67, 0], [0, 0, 2.63]]}, {"site": "Sr", "mean": 2.5, "tensor": [[2.49, 0, 0], [0, 2.49, 0], [0, 0, 2.52]]}, {"site": "Nb", "mean": 9.12}, {"site": "O1", "mean": -3.49, "tensor": [[-1.92, 0, 0], [0, -1.44, 0], [0, 0, -7.1]]}, {"site": "O2", "mean": -3.46, "tensor": [[-1.39, 0, 0], [0, -2.14, 0], [0, 0, -6.84]]}, {"site": "O3", "mean": -3.47, "tensor": [[-4.34, 2.62, -0.21], [2.62, -4.34, -0.21], [-0.21, -0.21, -1.72]]}]}, "measured": ["Measured on Ba0.5Sr0.5Nb2O6 (alloy, P4bm): refractive index 2.2734 (single crystal, at 632.8 nm, along c).", "Measured on Ba0.5Sr0.5Nb2O6 (alloy, P4bm): refractive index 2.3123 (single crystal, at 632.8 nm, in the basal plane).", "Measured on Ba0.5Sr0.5Nb2O6 (alloy, P4bm): refractive index 2.3123 (single crystal, at 632.8 nm, in the basal plane, 298 K).", "Measured on Ba0.5Sr0.5Nb2O6 (alloy, P4bm): size of the birefringence 0.039 (single crystal, at 632.8 nm, 298 K)."], "ground_state": {"method": "r²SCAN", "program": "dft", "energy_above_hull_meV_per_atom": 86, "magnetic_order": "none"}, "notes_on_the_results": {"notes": ["The structure's stability wasn't tested in HSE06. In r²SCAN a vibration at Γ is imaginary, at 198i cm⁻¹."]}, "run_times": {"this_property": ["HSE06 single point (18 atoms, 36 k-points): 18 s on 16 vCPUs (Intel Xeon).", "HSE06 DFPT permittivity and Born charges with their ground state (18 atoms, 36 k-points, further k-points of its own for the field's response): 91 s on 32 vCPUs (Intel Xeon).", "Together these used 53 vCPU-minutes."]}}